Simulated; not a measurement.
{"formula": "Sr3In2O6", "space_group": "I4/mmm", "property": "quasiparticle band gap", "method": {"name": "G₀W₀ from r²SCAN, without phonons or spin–orbit coupling, but for the values that name the coupling", "program": "dft", "known_error": "In our tests on 25 oxides such as SnO₂, CaO and LaAlO₃, G₀W₀ from r²SCAN missed 12 measured band gaps by 0.4 eV on average, either way, and lay 0.3 above 13 edges of absorption."}, "notes": ["For the gap with spin–orbit coupling, each band edge is moved as the coupling moves it in r²SCAN.", "Excitons absorb light below this gap: by some tens of meV in a covalent semiconductor, by up to several tenths of an eV in an oxide, and by 1 to 4 eV where molecular ions or separate groups, such as NO₂⁻ or VO₄³⁻, hold them.", "The DFT code gives the quasiparticle levels, and our own scripts extrapolate them in plane waves and k-points and interpolate them onto a denser mesh of k-points.", "Coordinates of k are in the reciprocal axes of the conventional cell."], "structure": {"cell": {"a": 4.12, "c": 20.378}, "sites": [["Sr", "2a", 0, 0, 0], ["Sr", "4e", 0, 0, 0.1828], ["In", "4e", 0, 0, 0.3997], ["O", "4e", 0, 0, 0.2984], ["O", "8g", 0, 0.5, 0.0806]], "relaxed_in": "r²SCAN", "starting_structure": "a calculated one from the Open Quantum Materials Database"}, "values": {"band_gap_eV": 2.69, "gap_type": "indirect", "valence_top_at": "zone-boundary point k = (0.5, 0.5, 0.5)", "conduction_bottom_at": "Γ", "least_direct_gap_eV": 3.58, "least_direct_gap_at": "Γ", "numerical_error_eV": 0.09, "quasiparticle_weight_at_valence_top": 0.77, "quasiparticle_weight_at_conduction_bottom": 0.83, "gap_between_the_same_states_in_r²SCAN_eV": 1.45, "gap_between_the_same_states_with_bare_exchange_eV": 9.0, "band_gap_with_spin_orbit_eV": 2.69, "least_direct_gap_with_spin_orbit_eV": 3.58}, "ground_state": {"method": "r²SCAN", "program": "dft", "energy_above_hull_meV_per_atom": 81, "band_gap_eV": 1.45, "magnetic_order": "none"}, "notes_on_the_results": {"notes": ["On 576 k-points, with the screening and the empty bands cut off at 100 eV, G₀W₀'s gap is an unconverged 2.17 eV. Extrapolating the mesh, from 72 and 576 points, changes that by 0.00 eV. Extrapolating the basis, by runs with harder PAW files and cutoffs of up to 260 eV on a coarser mesh, and by a remainder that is fitted to higher cutoffs in small cells, changes it by +0.52 eV. The numerical error is about ±0.09 eV, mostly from the basis.", "Spin–orbit coupling changes r²SCAN's gap by under 0.02 eV."]}, "run_times": {"this_property": ["G₀W₀@r²SCAN quasiparticle energies with their ground state, 2 runs (11 atoms): 15 s (72 k-points, 439 bands, 100 eV screening cutoff) and 50 s (16 k-points, 1,700 bands, 260 eV screening cutoff) on 16 vCPUs (AMD EPYC).", "G₀W₀@r²SCAN quasiparticle energies with their ground state, 3 runs (11 atoms, 16 k-points): from 15 s (439 bands, 100 eV screening cutoff) to 50 s (886 bands, 165 eV screening cutoff) on 4 vCPUs (AMD EPYC), summing to 94 s.", "r²SCAN single point with band energies, 2 runs (11 atoms, 64 k-points): 6 s (bands at 1 k-point) and 9 s (bands at 30 k-points) on 4 vCPUs.", "G₀W₀@r²SCAN quasiparticle energies with their ground state (11 atoms, 576 k-points, 439 bands, 100 eV screening cutoff): 5.8 min on 16 vCPUs (Intel Xeon).", "r²SCAN single point with band energies (11 atoms, 64 k-points, bands at 46 k-points): 12 s on 4 vCPUs (Intel Xeon).", "r²SCAN+SOC single point with band energies (11 atoms, 64 k-points, with a search for the band edges over many further k-points): 30 s on 4 vCPUs (Intel Xeon Platinum 8488C).", "Together these used 2.0 vCPU-hours."]}}